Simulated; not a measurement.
{"formula": "Th3Ni4Si4", "space_group": "Immm", "property": "electric field gradients and quadrupole couplings", "method": {"name": "r²SCAN", "program": "our DFT code", "known_error": "In our tests on 74 crystals, 83 quadrupole couplings of various elements lay typically 10% from the measured ones, and within 25% four times in five, though small ones can be far off."}, "notes": ["The gradients are for atoms at rest. Vzz is the tensor's principal value of largest size. A coupling is the size of eQVzz/h, for the isotope's tabulated quadrupole moment Q (Stone, IAEA, INDC(NDS)-0833, 2021). A site's number counts its element's sites in the structure's order.", "Spin–orbit coupling is left out, which can move the gradients at and beside Th. In our tests it moved some heavy elements' by next to nothing, and Bi's in Bi₂Se₃ by over half.", "We haven't compared a gradient at Th1 and Th2 with measurement, so the known error doesn't cover it."], "caution": "Some of these results are doubtful; see the notes after them.", "values": {"sites": {"Th1": {"Vzz_1e21_V_per_m2": 12.7, "asymmetry": 0.61, "isotope": "229Th", "quadrupole_coupling_size_MHz": 955, "highest_NQR_line_MHz": 270}, "Th2": {"Vzz_1e21_V_per_m2": -13.3, "asymmetry": 0.09, "isotope": "229Th", "quadrupole_coupling_size_MHz": 999, "highest_NQR_line_MHz": 299}, "Ni1": {"Vzz_1e21_V_per_m2": -0.69, "asymmetry": 0.81, "Vzz_axis": "along c", "isotope": "61Ni", "quadrupole_coupling_size_MHz": 2.72, "highest_NQR_line_MHz": 1.5}, "Ni2": {"Vzz_1e21_V_per_m2": 5.37, "asymmetry": 0.62, "Vzz_axis": "along b", "isotope": "61Ni", "quadrupole_coupling_size_MHz": 21.0, "highest_NQR_line_MHz": 11.2}, "Si1": {"Vzz_1e21_V_per_m2": 2.44, "asymmetry": 0.79}, "Si2": {"Vzz_1e21_V_per_m2": 0.41, "asymmetry": 0.5}}}, "structure": {"cell": {"a": 4.087, "b": 4.109, "c": 23.196}, "sites": [["Th", "2a", 0, 0, 0], ["Th", "4j", 0.5, 0, 0.1525], ["Ni", "4i", 0, 0, 0.2485], ["Ni", "4j", 0.5, 0, 0.4024], ["Si", "4i", 0, 0, 0.4476], ["Si", "4j", 0.5, 0, 0.3012]], "relaxed_in": "r²SCAN", "starting_structure": "a calculated one from the Open Quantum Materials Database"}, "ground_state": {"method": "r²SCAN", "program": "our DFT code", "energy_above_hull_meV_per_atom": 0, "magnetic_order": "none"}, "notes_on_the_results": {"notes": ["By Löwdin's projections, Ni1's d orbitals hold 8.85 electrons, and dxy + dx²−y² − (dxz + dyz)/2 − dz² is +0.04, with z along the axis of Vzz; Ni2's d orbitals hold 8.84 electrons, and dxy + dx²−y² − (dxz + dyz)/2 − dz² is −0.09, with z along the axis of Vzz. These counts move charge from anions to cations, so they compare only between sites with like neighbours, and to about 0.03 electron. A positive imbalance makes Vzz more positive, but uneven p orbitals, which aren't counted, often outweigh it.", "The gradient at Ni1 and Ni2 is less sure than the known error says. In our repeats of gradients over 0.3 × 10²¹ V/m² that passed our other checks, our DFT code's and VASP's sizes differed by over a quarter at 17 of 48 sites of Ni and 12 of 44 of Ir, against 4% of all others.", "At Th1, Th2, Si1 and Si2, a coarser mesh of k-points may change the gradient by up to a quarter, or by 0.04 × 10²¹ V/m² where it is small.", "Where the asymmetry is near 1, Vzz's sign and axis say little."]}, "run_times": {"this_property": ["Our DFT code, r²SCAN single point with electric field gradients, 2 runs (11 atoms): 20 s (560 k-points) and 28 s (1,024 k-points) on 16 vCPUs (Intel Xeon).", "Our DFT code, r²SCAN single point (11 atoms, 560 k-points): 23 s on 16 vCPUs (Intel Xeon).", "Together these used 19 vCPU-minutes."]}}